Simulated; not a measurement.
{"conductor": "NiSi (MnP type)", "space_group": "Pnma (62)", "shape": "a free-standing wire along [001]", "atoms_in_the_bare_cut's_repeat": "Ni4Si4", "nominal_diameter_nm_at_r²SCAN's_lattice": 0.47, "series": ["The wires of NiSi (MnP type) along [001]"], "about": "The ballistic conductance counts the channels that are open along the current, with the atoms at rest. It's the most that this perfect periodic structure could pass, with ideal contacts, and isn't a resistivity: a real line conducts far less once it's longer than a mean free path, and roughness can scatter its surface's states most.", "method": "Plane-wave PAW DFT in VASP, in r²SCAN, PBEsol and RPBE, at 450 eV, with the datasets Si and Ni, about 11 Å of vacuum and no dipole correction. The structure is r²SCAN's, and in PBEsol and RPBE it's scaled evenly to that method's own bulk volume, without being relaxed again. The self-consistent run, which gives the work function, has a Gaussian smearing of 0.06 eV, and k-points that span 60 Å or more. In its fixed potential we took the bands and their slopes at 52 k-points in r²SCAN, on a mesh that is 6 times as fine near the Fermi level. Our own script then continued each level linearly across its cell of that mesh, found the chemical potential at 300 K, and averaged the number of open channels over the electrons' energies. The bulk's values are calculated likewise, along the same direction. The nominal diameter and cross-section are those of a cylinder that holds the conductor's atoms at the bulk's mean volume for an atom. The excess energy is at 0 K, over as much of the bulk crystal as its atoms make. 1 fΩ m² is 10⁻¹⁵ Ω m², and one quantum is 77.5 µS.", "structure_found_by": "Of the round cuts of about this diameter through the crystal, we took the one that breaks the fewest bonds for its girth and keeps near the formula, by a count of bonds and not by DFT. It keeps r²SCAN's bulk lattice along its axis, in the shortest repeat. PBEsol relaxed all its atoms, both as cut and from a shaken start with no symmetry. The shaken one ended no lower, to within 5 meV, so r²SCAN then relaxed the other. Longer repeats and other packings weren't searched, so it needn't be the lowest form, and a real wire might reconstruct or break up. r²SCAN's relaxation has 0.1 eV of smearing, and k-points that span 40 Å or more. With those it also tried a start with parallel moments and one with mixed signs. The cell is 0.209 eV lower with moments, so it was relaxed again with them, and the other methods start from those. Each method's final run also started from larger moments, whose state is taken, with no further relaxation, if it's over 3 meV lower. r²SCAN was also searched again with its final run's settings, from parallel and mixed moments, and the lowest settled state is taken if it's over 3 meV lower, in that method alone and with no further relaxation. Another magnetic order may be lower still.", "tests": "Our sums gave free electrons' exact conductance within 1% in one, two and three dimensions, but they can miscount at a node or a small gap, usually upwards, unless the mesh there is very fine. Several metals' bulk conductances are within about 1% of those that a second code, our DFT code, gave by another method, and CoSi's and CuAl2's within 3%. A finer mesh moved most tested bulks' by at most about 1%. In six wires, of Cu, Ru, Mo, NiAl, CoSi and NbAs, a cutoff of 600 eV, 5 Å more vacuum or denser k-points in the self-consistent run moved r²SCAN's conductance by at most 1.3%, its excess energy by 0.2% and its work function by 0.09 eV (2%). Two other settings matter more. ", "lab_check": "The conductance hasn't been checked against measurements. The work functions missed our check, on 24 clean faces of ten elements, in films of 1.5 nm or more, against Derry, Kern and Worth's recommended values (as arXiv:1902.07811 quotes them). On average r²SCAN's were 0.28 eV (5.9%) off, PBEsol's 0.20 eV (4.2%) and RPBE's 0.41 eV (8.7%), mostly too low, where our mark was 5%. Their changes between faces were 38 to 43% off, against a mark of 35%, though about 89% had the right sign.", "doubts": ["Some of these results are doubtful; see the notes after them."], "results": {"r²SCAN": {"ballistic_conductance_along": {"[001]": {"in_quanta_of_2e2_over_h": 2.0, "per_area_of_the_cross_section_per_fOhm_m2": 0.907, "the_bulk's_per_fOhm_m2": 0.502, "over_the_bulk's": 1.81, "quanta_with_the_chemical_potential_shifted_by_eV": {"-0.2": 2.03, "-0.1": 2.0, "+0.1": 2.01, "+0.2": 2.18}, "percent_in_the_up_spin": 50, "conductivity_over_the_bulk's_if_all_states_had_one_lifetime": 1.47}}, "density_of_states_at_the_chemical_potential_per_eV_and_atom_of_the_conductor": 0.389, "the_bulk's_density_of_states": 0.248, "work_function_eV": 4.67, "excess_energy_eV_per_atom": 1.368, "excess_energy_per_nominal_surface_J_m2": 2.15, "moments_in_the_atoms'_spheres_muB": {"least": 0.0, "most": 0.55, "sum": 1.96}}, "PBEsol": {"lengths_scaled_by": 0.9976, "ballistic_conductance_along": {"[001]": {"in_quanta_of_2e2_over_h": 2.06, "per_area_of_the_cross_section_per_fOhm_m2": 0.941, "the_bulk's_per_fOhm_m2": 0.511, "over_the_bulk's": 1.84, "quanta_with_the_chemical_potential_shifted_by_eV": {"-0.2": 1.39, "-0.1": 2.21, "+0.1": 2.29, "+0.2": 1.83}, "percent_in_the_up_spin": 50, "conductivity_over_the_bulk's_if_all_states_had_one_lifetime": 1.16}}, "density_of_states_at_the_chemical_potential_per_eV_and_atom_of_the_conductor": 0.624, "the_bulk's_density_of_states": 0.258, "work_function_eV": 4.68, "excess_energy_eV_per_atom": 1.459, "excess_energy_per_nominal_surface_J_m2": 2.3, "moments_in_the_atoms'_spheres_muB": {"least": 0.0, "most": 0.45, "sum": 1.73}}, "RPBE": {"lengths_scaled_by": 1.0158, "ballistic_conductance_along": {"[001]": {"in_quanta_of_2e2_over_h": 2.02, "per_area_of_the_cross_section_per_fOhm_m2": 0.888, "the_bulk's_per_fOhm_m2": 0.49, "over_the_bulk's": 1.81, "quanta_with_the_chemical_potential_shifted_by_eV": {"-0.2": 1.55, "-0.1": 2.09, "+0.1": 2.26, "+0.2": 1.9}, "percent_in_the_up_spin": 50, "conductivity_over_the_bulk's_if_all_states_had_one_lifetime": 1.25}}, "density_of_states_at_the_chemical_potential_per_eV_and_atom_of_the_conductor": 0.556, "the_bulk's_density_of_states": 0.276, "work_function_eV": 4.52, "excess_energy_eV_per_atom": 1.124, "excess_energy_per_nominal_surface_J_m2": 1.71, "moments_in_the_atoms'_spheres_muB": {"least": 0.0, "most": 0.48, "sum": 1.81}}}, "agreement_on_the_conductance_per_area": {"[001]": {"range_across_methods_as_percent_of_their_mean": 6, "it_is": "above the bulk's in every method"}}, "inside_the_wire": {"about": "In r²SCAN. The shares of the conductance along [001] weigh each state by its projections on the atoms' spheres, which favour d orbitals.", "a_bond_joins_atoms_of_the_ideal_cut_within_A": 2.72, "percent_of_the_bulk's_bonds_lost": 50, "mean_change_in_a_bond's_length_percent": -4.0, "widest_distance_across_between_nuclei_A": 3.4, "percent_of_atoms_that_lost_a_bond": 100, "percent_of_the_conductance_on_those": 100}, "structure_in_r²SCAN": {"repeat_A": [[5.5713, 0.0, 0.0]], "currents'_directions": {"[001]": [1.0, 0.0, 0.0]}, "atoms_A": [["Ni", 3.827, 3.7, 5.876], ["Ni", 1.779, 2.461, 5.635], ["Si", 5.497, 2.322, 6.874], ["Si", 2.031, 3.699, 7.514], ["Si", 0.168, 3.702, 4.715], ["Ni", 4.244, 3.698, 8.143], ["Ni", 1.78, 4.94, 5.637], ["Si", 5.497, 5.077, 6.875]], "their_moments_muB": [0.49, 0.41, 0.05, 0.0, 0.06, 0.54, 0.41, 0.05]}, "notes_on_the_results": {"doubts": ["It has moments in r²SCAN, unlike the bulk in these runs. r²SCAN tends to overestimate a metal's moments, so they may be too large or spurious."]}, "run_times": ["r²SCAN relaxation of a bulk crystal, in VASP, 2 runs (8 atoms): 88 to 351 s each on 16 vCPUs (AMD EPYC).", "r²SCAN bands of a bulk crystal, in VASP (8 atoms): 718 s on 32 vCPUs (AMD EPYC).", "PBEsol relaxation of a bulk crystal, in VASP, which ended unfinished (8 atoms): 273 s on 16 vCPUs (AMD EPYC).", "PBEsol relaxation of a bulk crystal, in VASP (8 atoms): 122 s on 16 vCPUs (AMD EPYC).", "PBEsol bands of a bulk crystal, in VASP (8 atoms): 364 s on 32 vCPUs (AMD EPYC).", "RPBE relaxation of a bulk crystal, in VASP, which ended unfinished (8 atoms): 314 s on 16 vCPUs (AMD EPYC).", "RPBE relaxation of a bulk crystal, in VASP (8 atoms): 87 s on 16 vCPUs (AMD EPYC).", "RPBE bands of a bulk crystal, in VASP (8 atoms): 421 s on 32 vCPUs (AMD EPYC).", "PBEsol relaxation of a wire, in VASP, 2 runs (8 atoms): 189 to 200 s each on 16 vCPUs (AMD EPYC).", "r²SCAN relaxation of a wire, in VASP, 2 runs (8 atoms): 142 to 170 s each on 16 vCPUs (AMD EPYC).", "r²SCAN single point of a wire, in VASP, 5 runs (8 atoms): 143 to 304 s each on 16 vCPUs (AMD EPYC, Intel Xeon).", "r²SCAN relaxation of a wire, in VASP, which ended unfinished (8 atoms): 433 s on 16 vCPUs (AMD EPYC).", "r²SCAN bands of a wire, in VASP (8 atoms): 1,286 s on 16 vCPUs (Intel Xeon).", "r²SCAN single point of a bulk crystal, in VASP (8 atoms): 323 s on 16 vCPUs (AMD EPYC).", "PBEsol bands of a wire, in VASP (8 atoms): 648 s on 16 vCPUs (AMD EPYC).", "PBEsol single point of a wire, in VASP (8 atoms): 51 s on 16 vCPUs (Intel Xeon).", "PBEsol single point of a bulk crystal, in VASP (8 atoms): 138 s on 16 vCPUs (AMD EPYC).", "RPBE bands of a wire, in VASP (8 atoms): 372 s on 16 vCPUs (AMD EPYC).", "RPBE single point of a wire, in VASP (8 atoms): 88 s on 16 vCPUs (AMD EPYC).", "RPBE single point of a bulk crystal, in VASP (8 atoms): 141 s on 16 vCPUs (AMD EPYC)."]}